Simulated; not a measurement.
{"material": "Sc₂Pt on SiGe(001)", "family": "metallic compounds on silicon and germanium", "design": {"semiconductor": "SiGe", "face": "(001)", "contact": "Sc2Pt"}, "name": "Sc₂Pt on SiGe(001)", "semiconductor": "SiGe", "semiconductor_face": "(001)", "contact": "Sc2Pt", "contact_structure": "relaxed from COD 2106085", "contact_space_group": "Pnma", "spin": "none, so any magnetic order is left out", "terminating_element": null, "segregated_element": null, "method": "Periodic cells of alternating semiconductor and contact, each with two interfaces and its own orientation of the contact, which takes the strain. The learned potential PET-MAD chose each cell's endings and arrangement. Our DFT code then relaxed all but the semiconductor's middle in r²SCAN (PAW, 480 eV). A barrier joins r²SCAN's Fermi level to the bulk's HSE06 band edges through the electrostatic potential in that middle, with spin–orbit coupling in the valence edge. It and the interface energy are means of the cell's two interfaces. The interface energy is against the bulk semiconductor and the strained contact, whose strain energy is the learned potential's, at the chemical potentials given, and against the pure element for any added atoms. A relaxation has settled once its forces are under 0.12 eV/Å and the next step promises under 0.03 eV, or once they are under 0.35 eV/Å and two steps have gained under 0.03 eV.", "check_against_measurements": {"summary": "This method failed its comparison with measurements on such contacts. Against published barriers of 12 compound contacts on Si and Ge, half of them sputtered nitrides and most with one reading, it was 0.30 eV off (root mean square). The difference between two contacts was 0.36 eV off, which is worse than the 0.26 eV of predicting none, and had the right sign in only 7 of 18 pairs that differ by 0.2 eV or more. Three of the nitrides, including the worst miss, had an amorphous layer at the interface, which the calculation lacks, but it fails without them too. SiGe and interface energies are unchecked. So these values are this method's, and aren't known to be a real contact's.", "properties": {}}, "notes": ["every interface is clean and at 0 K; the search lets the outer 3 to 4 Å of each crystal mix, which for a reactive metal can take up most or all of the contact, as that may be only 11 Å thick", "the search is short and can miss the lowest arrangement, and the barriers have no image lowering or band bending", "the k-mesh is shifted to leave out the zone's centre, so states at a band's very edge aren't sampled; a negative barrier means that the Fermi level lies in the band, and its size is rough", "VASP supplied the band edges' small steps from the k-mesh to the true extrema, and the spin–orbit shift", "SiGe is an ordered crystal, which stands for the alloy with equal parts"], "caution": "Some of these results are doubtful; see the notes after them.", "electron_barrier_eV": 0.28, "hole_barrier_eV": 0.75, "hse06_band_gap_eV": 1.03, "interface_energy_J_per_m2": -0.08, "values_are": "means over the cells", "cells_without_a_result": 0, "barrier_standard_error_eV": 0.09, "barrier_standard_error_is": "from these cells' scatter", "chemical_potentials_against_the_elements_eV": {"Si": 0.01, "Ge": 0.01, "Sc": -0.8, "Pt": -1.62}, "cells": [{"contact_face": "(001)", "contact_strains_percent": [5.9, -2.3], "area_angstrom2": 92.2, "formula": "Ge49Pt30Sc60Si54", "electron_barrier_eV": 0.24, "hole_barrier_eV": 0.8, "interface_energy_J_per_m2": -0.17, "rough_electron_barriers_at_the_semiconductors_upper_and_lower_faces_from_the_field_in_its_middle_eV": [0.32, 0.15], "k_mesh": [4, 2, 1], "largest_force_eV_per_angstrom": 0.054, "relaxation_settled": true, "thickest_mixed_layer_angstrom": 3.3, "contact_atoms": 90, "contact_atoms_over_3.6_angstrom_from_the_semiconductors": 47, "structure_from_the_learned_potential": {"lattice_angstrom": [[7.841, 0.0, 0.0], [0.0, 11.762, 0.0], [2.15, 0.211, 42.85]], "species": ["Sc", "Sc", "Sc", "Pt", "Pt", "Pt", "Sc", "Sc", "Sc", "Si", "Si", "Pt", "Pt", "Pt", "Pt", "Si", "Si", "Si", "Si", "Sc", "Sc", "Sc", "Sc", "Sc", "Sc", "Ge", "Ge", "Ge", "Ge", "Ge", "Ge", "Si", "Si", "Si", "Si", "Si", "Si", "Ge", "Ge", "Ge", "Ge", "Ge", "Ge", "Si", "Si", "Si", "Si", "Si", "Si", "Ge", "Ge", "Ge", "Ge", "Ge", "Ge", "Si", "Si", "Si", "Si", "Si", "Si", "Ge", "Ge", "Ge", "Ge", "Ge", "Ge", "Si", "Si", "Si", "Si", "Si", "Si", "Ge", "Ge", "Ge", "Ge", "Ge", "Ge", "Si", "Si", "Si", "Si", "Si", "Si", "Ge", "Ge", "Ge", "Ge", "Ge", "Ge", "Si", "Si", "Si", "Si", "Si", "Si", "Ge", "Ge", "Ge", "Ge", "Ge", "Ge", "Si", "Si", "Si", "Si", "Si", "Si", "Ge", "Ge", "Ge", "Ge", "Ge", "Ge", "Si", "Si", "Ge", "Si", "Sc", "Sc", "Sc", "Sc", "Sc", "Si", "Sc", "Pt", "Pt", "Si", "Sc", "Sc", "Pt", "Si", "Sc", "Pt", "Pt", "Sc", "Sc", "Sc", "Sc", "Sc", "Sc", "Pt", "Pt", "Pt", "Sc", "Sc", "Sc", "Sc", "Sc", "Sc", "Pt", "Pt", "Pt", "Sc", "Sc", "Sc", "Sc", "Sc", "Sc", "Pt", "Pt", "Pt", "Sc", "Sc", "Sc", "Sc", "Sc", "Sc", "Pt", "Pt", "Pt", "Sc", "Sc", "Sc", "Sc", "Sc", "Sc", "Pt", "Pt", "Pt", "Sc", "Sc", "Sc", "Sc", "Sc", "Sc", "Pt", "Pt", "Pt", "Sc", "Sc", "Sc"], "cartesian_positions_angstrom": [[0.918, 1.493, -15.548], [4.117, 8.644, -15.375], [6.209, 5.125, -15.273], [3.542, 5.71, -15.271], [1.256, 10.957, -14.481], [6.196, 2.358, -14.591], [4.036, 0.396, -14.518], [1.309, 4.401, -14.36], [7.497, 8.846, -14.232], [4.106, 3.522, -13.833], [6.874, 11.719, -13.748], [1.833, 7.25, -13.715], [5.462, 7.063, -13.552], [2.27, 2.041, -13.341], [5.17, 10.038, -13.201], [2.694, 9.539, -13.197], [7.633, 6.249, -12.957], [-0.076, 2.06, -12.735], [3.635, 5.699, -12.772], [6.006, 4.1, -11.856], [1.695, 11.73, -11.61], [5.952, 0.097, -11.16], [2.018, 3.939, -11.25], [1.918, 7.874, -11.059], [5.81, 7.901, -11.059], [3.934, 2.011, -10.884], [3.892, 9.917, -10.771], [7.808, 9.818, -10.578], [7.811, 5.827, -10.442], [7.802, 2.081, -10.297], [3.941, 5.894, -10.331], [2.127, 1.927, -9.156], [5.723, 2.02, -9.066], [1.933, 9.86, -9.099], [5.884, 9.857, -9.051], [5.92, 5.852, -8.961], [1.952, 5.834, -8.967], [5.882, 0.049, -7.639], [1.986, 11.777, -7.657], [1.96, 7.885, -7.656], [1.971, 3.832, -7.636], [5.874, 7.88, -7.63], [5.865, 3.897, -7.576], [3.928, 0.001, -6.244], [3.906, 3.923, -6.222], [3.912, 7.846, -6.254], [0.014, 0.01, -6.264], [0.01, 3.905, -6.243], [0.003, 7.85, -6.258], [3.921, 1.96, -4.852], [3.921, 5.881, -4.852], [3.921, 9.802, -4.852], [0.0, 1.96, -4.852], [0.0, 5.881, -4.852], [0.0, 9.802, -4.852], [5.881, 9.802, -3.465], [5.881, 1.96, -3.465], [5.881, 5.881, -3.465], [1.96, 9.802, -3.465], [1.96, 1.96, -3.465], [1.96, 5.881, -3.465], [5.881, 0.0, -2.079], [5.881, 3.921, -2.079], [5.881, 7.841, -2.079], [1.96, 0.0, -2.079], [1.96, 3.921, -2.079], [1.96, 7.841, -2.079], [0.0, 7.841, -0.693], [0.0, 0.0, -0.693], [0.0, 3.921, -0.693], [3.921, 7.841, -0.693], [3.921, 0.0, -0.693], [3.921, 3.921, -0.693], [0.0, 9.802, 0.693], [0.0, 1.96, 0.693], [0.0, 5.881, 0.693], [3.921, 9.802, 0.693], [3.921, 1.96, 0.693], [3.921, 5.881, 0.693], [1.96, 5.881, 2.079], [1.96, 9.802, 2.079], [1.96, 1.96, 2.079], [5.881, 5.881, 2.079], [5.881, 9.802, 2.079], [5.881, 1.96, 2.079], [1.96, 7.841, 3.465], [1.96, 0.0, 3.465], [1.96, 3.921, 3.465], [5.881, 7.841, 3.465], [5.881, 0.0, 3.465], [5.881, 3.921, 3.465], [3.921, 3.921, 4.852], [3.921, 7.841, 4.852], [3.921, 0.0, 4.852], [7.841, 3.921, 4.852], [7.841, 7.841, 4.852], [7.841, 0.0, 4.852], [3.924, 5.909, 6.179], [3.903, 9.8, 6.276], [3.902, 1.928, 6.195], [7.847, 5.857, 6.275], [7.852, 9.807, 6.255], [7.859, 1.98, 6.277], [5.827, 5.763, 7.615], [2.018, 5.897, 7.609], [5.836, 1.947, 7.599], [5.892, 9.801, 7.664], [2.008, 2.03, 7.655], [1.941, 9.831, 7.688], [2.632, 4.01, 8.936], [5.171, 3.822, 8.934], [5.795, 7.751, 8.954], [1.91, 7.834, 9.038], [2.042, 0.057, 9.038], [5.874, 11.795, 9.06], [7.723, 7.468, 10.549], [3.859, 7.871, 10.55], [0.146, 11.745, 10.696], [3.876, 0.097, 10.667], [5.811, 2.078, 11.081], [5.73, 5.507, 10.942], [2.164, 2.356, 11.003], [2.007, 5.716, 11.166], [6.1, 9.695, 10.945], [0.05, 3.895, 11.778], [1.218, 9.289, 11.989], [3.737, 9.968, 12.136], [0.012, 1.538, 12.811], [3.897, 4.591, 12.76], [4.454, 7.648, 13.275], [2.437, 0.321, 13.399], [4.155, 2.246, 13.565], [7.95, 11.1, 14.056], [7.571, 6.552, 13.546], [6.726, 9.06, 13.571], [2.297, 6.353, 13.92], [6.291, 3.674, 13.801], [1.649, 3.574, 14.114], [5.17, 11.335, 13.988], [2.0, 9.011, 15.116], [4.455, 5.33, 15.542], [7.183, 1.393, 15.629], [4.568, 8.158, 16.071], [7.167, 4.376, 16.206], [1.784, 0.242, 16.11], [1.429, 5.952, 16.364], [3.934, 1.89, 16.192], [6.754, 9.793, 16.234], [3.703, 10.513, 17.364], [6.467, 6.788, 17.492], [1.159, 2.788, 17.591], [0.813, 8.372, 17.604], [3.268, 4.319, 17.651], [5.809, 0.355, 17.67], [3.384, 7.328, 18.319], [5.855, 3.436, 18.304], [0.686, 11.27, 18.373], [0.657, 5.397, 19.471], [3.344, 1.351, 19.423], [5.894, 9.367, 19.439], [3.307, 10.228, 20.109], [5.862, 6.293, 20.105], [0.7, 2.352, 20.192], [1.159, 8.666, 20.246], [3.709, 4.696, 20.258], [6.383, 0.82, 20.266], [4.044, 7.853, 21.557], [6.634, 3.913, 21.49], [1.467, 11.766, 21.586], [1.902, 6.285, 21.624], [4.479, 2.35, 21.604], [7.132, 10.216, 21.627], [4.52, 11.084, 22.351], [7.126, 7.212, 22.232], [1.858, 3.295, 22.343], [1.9, 9.19, 23.598], [4.491, 5.184, 23.436], [7.121, 1.309, 23.463], [4.51, 8.277, 24.196], [7.152, 4.31, 24.067], [1.894, 0.426, 24.26], [1.473, 5.922, 24.253], [4.035, 1.943, 24.224], [6.679, 9.821, 24.281], [3.775, 10.597, 25.729], [6.478, 6.688, 25.277], [1.053, 2.846, 25.528], [0.778, 8.362, 25.852], [3.247, 4.335, 25.693], [5.902, 0.397, 25.601], [3.393, 7.156, 26.361], [5.854, 3.42, 26.302], [0.663, 11.305, 26.419]]}, "structure_relaxed_in_r2scan": {"lattice_angstrom": [[7.841, 0.0, 0.0], [0.0, 11.762, 0.0], [2.099, 0.222, 42.912]], "species": ["Sc", "Sc", "Sc", "Pt", "Pt", "Pt", "Sc", "Sc", "Sc", "Si", "Si", "Pt", "Pt", "Pt", "Pt", "Si", "Si", "Si", "Si", "Sc", "Sc", "Sc", "Sc", "Sc", "Sc", "Ge", "Ge", "Ge", "Ge", "Ge", "Ge", "Si", "Si", "Si", "Si", "Si", "Si", "Ge", "Ge", "Ge", "Ge", "Ge", "Ge", "Si", "Si", "Si", "Si", "Si", "Si", "Ge", "Ge", "Ge", "Ge", "Ge", "Ge", "Si", "Si", "Si", "Si", "Si", "Si", "Ge", "Ge", "Ge", "Ge", "Ge", "Ge", "Si", "Si", "Si", "Si", "Si", "Si", "Ge", "Ge", "Ge", "Ge", "Ge", "Ge", "Si", "Si", "Si", "Si", "Si", "Si", "Ge", "Ge", "Ge", "Ge", "Ge", "Ge", "Si", "Si", "Si", "Si", "Si", "Si", "Ge", "Ge", "Ge", "Ge", "Ge", "Ge", "Si", "Si", "Si", "Si", "Si", "Si", "Ge", "Ge", "Ge", "Ge", "Ge", "Ge", "Si", "Si", "Ge", "Si", "Sc", "Sc", "Sc", "Sc", "Sc", "Si", "Sc", "Pt", "Pt", "Si", "Sc", "Sc", "Pt", "Si", "Sc", "Pt", "Pt", "Sc", "Sc", "Sc", "Sc", "Sc", "Sc", "Pt", "Pt", "Pt", "Sc", "Sc", "Sc", "Sc", "Sc", "Sc", "Pt", "Pt", "Pt", "Sc", "Sc", "Sc", "Sc", "Sc", "Sc", "Pt", "Pt", "Pt", "Sc", "Sc", "Sc", "Sc", "Sc", "Sc", "Pt", "Pt", "Pt", "Sc", "Sc", "Sc", "Sc", "Sc", "Sc", "Pt", "Pt", "Pt", "Sc", "Sc", "Sc", "Sc", "Sc", "Sc", "Pt", "Pt", "Pt", "Sc", "Sc", "Sc"], "cartesian_positions_angstrom": [[1.049, 1.41, -15.56], [4.181, 8.598, -15.404], [6.271, 5.09, -15.326], [3.619, 5.664, -15.307], [1.348, 10.841, -14.519], [6.265, 2.316, -14.556], [4.121, 0.383, -14.531], [1.368, 4.342, -14.388], [7.56, 8.797, -14.297], [4.204, 3.487, -13.866], [7.011, 11.654, -13.757], [1.876, 7.158, -13.674], [5.58, 7.001, -13.579], [2.336, 2.069, -13.297], [5.257, 9.994, -13.287], [2.766, 9.446, -13.196], [7.718, 6.174, -12.91], [-0.015, 2.039, -12.748], [3.72, 5.662, -12.827], [6.066, 4.106, -11.898], [1.646, 11.686, -11.703], [5.953, 0.126, -11.271], [1.941, 4.053, -11.265], [1.868, 7.944, -11.038], [5.815, 7.965, -11.116], [3.856, 2.036, -10.782], [3.87, 9.966, -10.873], [7.784, 9.877, -10.482], [7.77, 5.937, -10.416], [7.775, 2.137, -10.331], [3.914, 5.969, -10.397], [2.045, 1.929, -9.112], [5.713, 1.998, -9.066], [1.937, 9.872, -9.064], [5.848, 9.86, -9.026], [5.852, 5.878, -8.963], [1.933, 5.847, -8.967], [5.854, 0.04, -7.633], [1.967, 11.778, -7.636], [1.959, 7.884, -7.647], [1.939, 3.847, -7.626], [5.864, 7.882, -7.62], [5.841, 3.898, -7.612], [3.912, 0.002, -6.233], [3.895, 3.925, -6.229], [3.91, 7.844, -6.244], [-0.007, 0.008, -6.258], [-0.022, 3.906, -6.242], [-0.005, 7.844, -6.253], [3.921, 1.96, -4.852], [3.921, 5.881, -4.852], [3.921, 9.802, -4.852], [0.0, 1.96, -4.852], [0.0, 5.881, -4.852], [0.0, 9.802, -4.852], [5.881, 9.802, -3.465], [5.881, 1.96, -3.465], [5.881, 5.881, -3.465], [1.96, 9.802, -3.465], [1.96, 1.96, -3.465], [1.96, 5.881, -3.465], [5.881, 0.0, -2.079], [5.881, 3.921, -2.079], [5.881, 7.841, -2.079], [1.96, 0.0, -2.079], [1.96, 3.921, -2.079], [1.96, 7.841, -2.079], [0.0, 7.841, -0.693], [0.0, 0.0, -0.693], [0.0, 3.921, -0.693], [3.921, 7.841, -0.693], [3.921, 0.0, -0.693], [3.921, 3.921, -0.693], [0.0, 9.802, 0.693], [0.0, 1.96, 0.693], [0.0, 5.881, 0.693], [3.921, 9.802, 0.693], [3.921, 1.96, 0.693], [3.921, 5.881, 0.693], [1.96, 5.881, 2.079], [1.96, 9.802, 2.079], [1.96, 1.96, 2.079], [5.881, 5.881, 2.079], [5.881, 9.802, 2.079], [5.881, 1.96, 2.079], [1.96, 7.841, 3.465], [1.96, 0.0, 3.465], [1.96, 3.921, 3.465], [5.881, 7.841, 3.465], [5.881, 0.0, 3.465], [5.881, 3.921, 3.465], [3.921, 3.921, 4.852], [3.921, 7.841, 4.852], [3.921, 0.0, 4.852], [7.841, 3.921, 4.852], [7.841, 7.841, 4.852], [7.841, 0.0, 4.852], [3.927, 5.907, 6.177], [3.911, 9.797, 6.278], [3.9, 1.929, 6.194], [7.852, 5.861, 6.265], [7.865, 9.808, 6.26], [7.856, 1.979, 6.273], [5.835, 5.774, 7.599], [2.023, 5.911, 7.59], [5.831, 1.95, 7.589], [5.904, 9.791, 7.654], [2.007, 2.002, 7.643], [1.958, 9.816, 7.699], [2.623, 4.001, 8.89], [5.143, 3.831, 8.906], [5.825, 7.746, 8.972], [1.941, 7.82, 9.066], [2.044, 0.042, 9.064], [5.85, 11.802, 9.069], [7.805, 7.5, 10.613], [3.894, 7.879, 10.593], [0.118, 11.771, 10.679], [3.892, 0.088, 10.68], [5.82, 2.15, 11.084], [5.795, 5.538, 10.91], [2.201, 2.39, 11.004], [2.031, 5.716, 11.165], [6.12, 9.644, 10.933], [0.065, 3.908, 11.699], [1.165, 9.423, 12.053], [3.769, 9.998, 12.212], [0.026, 1.548, 12.83], [3.932, 4.54, 12.673], [4.539, 7.595, 13.259], [2.492, 0.319, 13.422], [4.151, 2.299, 13.68], [8.027, 11.174, 14.199], [7.64, 6.626, 13.436], [6.741, 9.12, 13.606], [2.356, 6.356, 13.928], [6.33, 3.724, 13.761], [1.649, 3.573, 14.059], [5.308, 11.499, 13.864], [2.023, 8.987, 15.045], [4.447, 5.218, 15.555], [7.088, 1.48, 15.676], [4.536, 8.138, 16.107], [7.187, 4.382, 16.23], [1.701, 0.247, 16.15], [1.455, 5.965, 16.354], [3.903, 1.846, 16.247], [6.702, 9.842, 16.249], [3.663, 10.485, 17.379], [6.514, 6.842, 17.444], [1.135, 2.793, 17.603], [0.861, 8.419, 17.573], [3.256, 4.306, 17.692], [5.777, 0.338, 17.726], [3.422, 7.29, 18.354], [5.836, 3.462, 18.321], [0.658, 11.293, 18.412], [0.626, 5.375, 19.489], [3.322, 1.348, 19.473], [5.868, 9.377, 19.457], [3.254, 10.219, 20.104], [5.814, 6.299, 20.051], [0.683, 2.378, 20.202], [1.127, 8.66, 20.233], [3.669, 4.68, 20.311], [6.368, 0.837, 20.312], [4.007, 7.863, 21.553], [6.583, 3.919, 21.509], [1.425, 11.781, 21.598], [1.862, 6.288, 21.647], [4.436, 2.348, 21.642], [7.095, 10.213, 21.653], [4.462, 11.092, 22.336], [7.074, 7.222, 22.18], [1.809, 3.296, 22.372], [1.847, 9.221, 23.602], [4.442, 5.189, 23.491], [7.09, 1.298, 23.542], [4.444, 8.216, 24.203], [7.144, 4.298, 24.091], [1.863, 0.41, 24.286], [1.45, 5.943, 24.298], [3.991, 1.928, 24.265], [6.612, 9.794, 24.31], [3.753, 10.56, 25.707], [6.467, 6.686, 25.279], [1.054, 2.82, 25.596], [0.767, 8.352, 25.846], [3.216, 4.315, 25.754], [5.851, 0.406, 25.678], [3.421, 7.125, 26.399], [5.843, 3.423, 26.297], [0.642, 11.282, 26.429]]}}, {"contact_face": "(100)", "contact_strains_percent": [6.7, -2.5], "area_angstrom2": 76.9, "formula": "Ge47Pt16Sc36Si44", "electron_barrier_eV": 0.22, "hole_barrier_eV": 0.82, "interface_energy_J_per_m2": -0.17, "k_mesh": [4, 4, 1], "largest_force_eV_per_angstrom": 0.106, "relaxation_settled": true, "thickest_mixed_layer_angstrom": 2.8, "contact_atoms": 52, "contact_atoms_over_3.6_angstrom_from_the_semiconductors": 19, "structure_from_the_learned_potential": {"lattice_angstrom": [[3.921, 7.841, 0.0], [-7.841, 3.921, 0.0], [0.829, -1.247, 38.224]], "species": ["Sc", "Sc", "Sc", "Sc", "Pt", "Pt", "Pt", "Si", "Pt", "Si", "Sc", "Ge", "Si", "Si", "Sc", "Sc", "Sc", "Sc", "Sc", "Ge", "Ge", "Ge", "Ge", "Ge", "Si", "Si", "Si", "Si", "Si", "Ge", "Ge", "Ge", "Ge", "Ge", "Si", "Si", "Si", "Si", "Si", "Ge", "Ge", "Ge", "Ge", "Ge", "Si", "Si", "Si", "Si", "Si", "Ge", "Ge", "Ge", "Ge", "Ge", "Si", "Si", "Si", "Si", "Si", "Ge", "Ge", "Ge", "Ge", "Ge", "Si", "Si", "Si", "Si", "Si", "Ge", "Ge", "Ge", "Ge", "Ge", "Si", "Si", "Si", "Si", "Si", "Ge", "Ge", "Ge", "Ge", "Ge", "Si", "Si", "Si", "Si", "Si", "Ge", "Ge", "Ge", "Ge", "Ge", "Si", "Si", "Si", "Si", "Si", "Ge", "Ge", "Ge", "Ge", "Ge", "Sc", "Sc", "Sc", "Sc", "Sc", "Sc", "Pt", "Ge", "Pt", "Pt", "Pt", "Sc", "Sc", "Sc", "Sc", "Sc", "Sc", "Sc", "Sc", "Pt", "Pt", "Pt", "Pt", "Sc", "Sc", "Sc", "Sc", "Sc", "Sc", "Sc", "Sc", "Pt", "Pt", "Pt", "Pt", "Sc", "Sc", "Sc", "Sc"], "cartesian_positions_angstrom": [[2.158, 5.636, -15.436], [-2.151, 7.898, -15.32], [-3.156, 3.916, -14.81], [0.24, 2.498, -14.216], [-0.791, 5.417, -14.558], [3.024, 7.749, -13.856], [-4.652, 7.703, -13.63], [-5.154, 5.246, -13.624], [-1.083, 9.869, -13.673], [-3.485, 9.772, -13.282], [0.082, 7.475, -13.108], [-2.321, 1.946, -13.135], [1.021, 4.88, -13.067], [-2.772, 6.104, -13.259], [-6.004, 3.809, -11.481], [-1.514, 4.154, -11.7], [2.304, 7.947, -11.139], [-2.321, 7.892, -11.249], [-5.752, 7.737, -10.924], [0.019, 9.831, -10.838], [0.079, 6.061, -10.57], [0.099, 2.03, -10.485], [-3.931, 9.819, -10.348], [-3.898, 5.681, -10.641], [-1.972, 2.021, -9.133], [-1.89, 9.793, -9.046], [-1.966, 5.867, -9.108], [1.902, 5.932, -8.969], [-5.801, 5.801, -8.984], [-1.963, 7.817, -7.66], [-1.955, 3.934, -7.662], [1.946, 7.929, -7.633], [-5.872, 7.82, -7.624], [-5.875, 3.872, -7.586], [-0.016, 7.846, -6.251], [-3.9, 3.919, -6.237], [-3.91, 7.85, -6.25], [-0.015, 0.001, -6.239], [-0.006, 3.916, -6.255], [-3.921, 1.96, -4.852], [-3.921, 5.881, -4.852], [-3.921, 9.802, -4.852], [0.0, 1.96, -4.852], [0.0, 5.881, -4.852], [1.96, 5.881, -3.465], [-1.96, 1.96, -3.465], [-1.96, 5.881, -3.465], [-1.96, 9.802, -3.465], [-5.881, 5.881, -3.465], [1.96, 7.841, -2.079], [-1.96, 3.921, -2.079], [-1.96, 7.841, -2.079], [-5.881, 3.921, -2.079], [1.96, 3.921, -2.079], [-3.921, 7.841, -0.693], [0.0, 0.0, -0.693], [0.0, 3.921, -0.693], [0.0, 7.841, -0.693], [-3.921, 3.921, -0.693], [-3.921, 9.802, 0.693], [0.0, 1.96, 0.693], [0.0, 5.881, 0.693], [-3.921, 1.96, 0.693], [-3.921, 5.881, 0.693], [-1.96, 5.881, 2.079], [-1.96, 9.802, 2.079], [-5.881, 5.881, 2.079], [1.96, 5.881, 2.079], [-1.96, 1.96, 2.079], [-1.96, 7.841, 3.465], [-5.881, 3.921, 3.465], [1.96, 3.921, 3.465], [1.96, 7.841, 3.465], [-1.96, 3.921, 3.465], [0.0, 3.921, 4.852], [0.0, 7.841, 4.852], [-3.921, 3.921, 4.852], [-3.921, 7.841, 4.852], [0.0, 0.0, 4.852], [0.009, 5.878, 6.242], [-3.927, 1.964, 6.248], [-3.915, 5.88, 6.243], [-3.914, 9.799, 6.247], [-0.014, 1.959, 6.232], [-1.966, 1.968, 7.637], [-5.894, 5.87, 7.609], [1.965, 5.884, 7.636], [-1.948, 5.883, 7.635], [-1.964, 9.78, 7.657], [1.92, 7.853, 9.014], [1.966, 3.898, 8.989], [-1.929, 3.927, 9.024], [-5.935, 3.926, 9.007], [-1.93, 7.816, 9.048], [-3.943, 3.918, 10.365], [-0.074, 0.022, 10.439], [-3.925, 7.779, 10.406], [0.019, 7.84, 10.507], [0.053, 3.918, 10.453], [-4.025, 9.742, 11.775], [-4.019, 1.984, 11.94], [-0.044, 5.876, 11.989], [-0.056, 1.968, 12.034], [-3.979, 5.846, 11.929], [-2.055, 7.748, 12.814], [-5.96, 3.847, 12.395], [-2.019, 3.955, 12.386], [-5.915, 7.709, 12.722], [1.8, 8.049, 12.869], [-4.26, 9.855, 14.402], [-3.119, 2.523, 14.484], [-0.314, 8.059, 15.017], [-6.961, 4.456, 14.754], [0.868, 5.69, 14.404], [-3.028, 7.692, 15.354], [-4.158, 5.235, 14.788], [-0.463, 2.826, 14.906], [-1.049, 5.761, 16.332], [-5.632, 7.955, 16.312], [2.135, 7.871, 16.207], [-1.676, 10.268, 15.96], [-2.791, 3.013, 17.126], [-6.677, 5.0, 17.324], [0.027, 8.227, 17.809], [-4.113, 10.163, 17.586], [-0.158, 3.453, 17.758], [-3.938, 5.51, 17.518], [1.131, 5.832, 18.684], [-2.628, 8.031, 18.108], [-1.253, 1.207, 19.307], [-5.021, 3.317, 19.36], [-2.031, 5.235, 19.5], [-5.234, 6.818, 19.542], [-0.198, 8.243, 20.438], [-3.977, 10.106, 20.268], [-2.803, 2.908, 20.796], [-6.662, 4.785, 20.974], [1.074, 5.842, 21.298], [-2.86, 7.701, 20.853], [-0.023, 3.347, 21.197], [-4.132, 5.045, 22.037], [2.36, 7.797, 22.434], [-1.728, 10.159, 22.762]]}, "structure_relaxed_in_r2scan": {"lattice_angstrom": [[3.921, 7.841, 0.0], [-7.841, 3.921, 0.0], [0.882, -1.339, 38.213]], "species": ["Sc", "Sc", "Sc", "Sc", "Pt", "Pt", "Pt", "Si", "Pt", "Si", "Sc", "Ge", "Si", "Si", "Sc", "Sc", "Sc", "Sc", "Sc", "Ge", "Ge", "Ge", "Ge", "Ge", "Si", "Si", "Si", "Si", "Si", "Ge", "Ge", "Ge", "Ge", "Ge", "Si", "Si", "Si", "Si", "Si", "Ge", "Ge", "Ge", "Ge", "Ge", "Si", "Si", "Si", "Si", "Si", "Ge", "Ge", "Ge", "Ge", "Ge", "Si", "Si", "Si", "Si", "Si", "Ge", "Ge", "Ge", "Ge", "Ge", "Si", "Si", "Si", "Si", "Si", "Ge", "Ge", "Ge", "Ge", "Ge", "Si", "Si", "Si", "Si", "Si", "Ge", "Ge", "Ge", "Ge", "Ge", "Si", "Si", "Si", "Si", "Si", "Ge", "Ge", "Ge", "Ge", "Ge", "Si", "Si", "Si", "Si", "Si", "Ge", "Ge", "Ge", "Ge", "Ge", "Sc", "Sc", "Sc", "Sc", "Sc", "Sc", "Pt", "Ge", "Pt", "Pt", "Pt", "Sc", "Sc", "Sc", "Sc", "Sc", "Sc", "Sc", "Sc", "Pt", "Pt", "Pt", "Pt", "Sc", "Sc", "Sc", "Sc", "Sc", "Sc", "Sc", "Sc", "Pt", "Pt", "Pt", "Pt", "Sc", "Sc", "Sc", "Sc"], "cartesian_positions_angstrom": [[2.15, 5.545, -15.693], [-2.155, 7.81, -15.347], [-3.154, 3.986, -14.77], [0.31, 2.735, -14.092], [-0.568, 5.378, -14.508], [2.855, 7.506, -13.776], [-4.502, 7.601, -13.736], [-5.261, 5.274, -13.679], [-1.052, 9.861, -13.828], [-3.395, 9.704, -13.28], [0.025, 7.482, -13.081], [-2.243, 1.904, -13.158], [1.58, 5.256, -13.1], [-2.562, 6.087, -13.159], [-6.029, 3.814, -11.545], [-1.836, 4.074, -11.484], [2.257, 7.787, -11.089], [-2.276, 7.914, -11.187], [-5.742, 7.754, -10.906], [0.046, 9.774, -10.958], [0.005, 5.956, -10.557], [0.077, 2.003, -10.59], [-3.92, 9.806, -10.314], [-3.917, 5.744, -10.532], [-1.976, 2.003, -9.168], [-1.858, 9.798, -9.043], [-1.955, 5.884, -9.02], [1.82, 5.917, -8.917], [-5.877, 5.837, -8.968], [-1.96, 7.846, -7.626], [-1.964, 3.908, -7.668], [1.952, 7.921, -7.632], [-5.899, 7.825, -7.587], [-5.869, 3.886, -7.609], [-0.005, 7.851, -6.238], [-3.906, 3.919, -6.242], [-3.917, 7.852, -6.239], [-0.002, -0.002, -6.243], [-0.026, 3.909, -6.238], [-3.921, 1.96, -4.852], [-3.921, 5.881, -4.852], [-3.921, 9.802, -4.852], [0.0, 1.96, -4.852], [0.0, 5.881, -4.852], [1.96, 5.881, -3.465], [-1.96, 1.96, -3.465], [-1.96, 5.881, -3.465], [-1.96, 9.802, -3.465], [-5.881, 5.881, -3.465], [1.96, 7.841, -2.079], [-1.96, 3.921, -2.079], [-1.96, 7.841, -2.079], [-5.881, 3.921, -2.079], [1.96, 3.921, -2.079], [-3.921, 7.841, -0.693], [0.0, 0.0, -0.693], [0.0, 3.921, -0.693], [0.0, 7.841, -0.693], [-3.921, 3.921, -0.693], [-3.921, 9.802, 0.693], [0.0, 1.96, 0.693], [0.0, 5.881, 0.693], [-3.921, 1.96, 0.693], [-3.921, 5.881, 0.693], [-1.96, 5.881, 2.079], [-1.96, 9.802, 2.079], [-5.881, 5.881, 2.079], [1.96, 5.881, 2.079], [-1.96, 1.96, 2.079], [-1.96, 7.841, 3.465], [-5.881, 3.921, 3.465], [1.96, 3.921, 3.465], [1.96, 7.841, 3.465], [-1.96, 3.921, 3.465], [0.0, 3.921, 4.852], [0.0, 7.841, 4.852], [-3.921, 3.921, 4.852], [-3.921, 7.841, 4.852], [0.0, 0.0, 4.852], [0.01, 5.882, 6.244], [-3.924, 1.963, 6.25], [-3.911, 5.883, 6.235], [-3.914, 9.802, 6.24], [-0.007, 1.963, 6.231], [-1.956, 1.978, 7.634], [-5.883, 5.891, 7.598], [1.976, 5.894, 7.635], [-1.95, 5.897, 7.627], [-1.965, 9.798, 7.646], [1.96, 7.866, 9.018], [1.982, 3.913, 8.991], [-1.936, 3.949, 9.012], [-5.908, 3.946, 8.988], [-1.945, 7.832, 9.039], [-3.941, 3.943, 10.365], [-0.024, 0.042, 10.422], [-3.923, 7.795, 10.42], [0.024, 7.85, 10.449], [0.045, 3.946, 10.397], [-3.975, 9.776, 11.811], [-4.018, 1.995, 11.886], [-0.035, 5.903, 11.922], [-0.026, 2.006, 11.997], [-3.964, 5.853, 11.973], [-2.035, 7.809, 12.772], [-5.949, 3.855, 12.498], [-1.983, 3.97, 12.417], [-5.93, 7.732, 12.738], [1.848, 8.066, 12.857], [-4.286, 9.813, 14.449], [-3.187, 2.506, 14.416], [-0.462, 8.05, 15.025], [-7.029, 4.356, 14.848], [0.802, 5.742, 14.344], [-3.113, 7.598, 15.293], [-4.295, 5.224, 14.857], [-0.502, 2.704, 14.848], [-1.098, 5.686, 16.297], [-5.728, 7.937, 16.299], [1.978, 7.813, 16.176], [-1.684, 10.285, 16.048], [-2.78, 2.994, 17.063], [-6.781, 4.978, 17.41], [0.038, 8.366, 17.936], [-4.118, 10.194, 17.495], [-0.193, 3.501, 17.799], [-3.968, 5.452, 17.508], [1.121, 5.863, 18.665], [-2.635, 7.983, 18.046], [-1.334, 1.142, 19.315], [-5.023, 3.276, 19.349], [-1.984, 5.13, 19.447], [-5.302, 6.797, 19.471], [-0.172, 8.235, 20.584], [-3.966, 10.034, 20.156], [-2.787, 2.886, 20.84], [-6.711, 4.725, 20.955], [1.174, 5.799, 21.243], [-2.837, 7.562, 20.765], [-0.011, 3.29, 21.192], [-4.155, 4.98, 21.97], [2.519, 7.705, 22.428], [-1.832, 10.202, 22.801]]}}, {"contact_face": "(101)", "contact_strains_percent": [3.0, -5.6], "area_angstrom2": 92.2, "formula": "Ge60Pt20Sc44Si53", "electron_barrier_eV": 0.56, "hole_barrier_eV": 0.47, "interface_energy_J_per_m2": -0.1, "rough_electron_barriers_at_the_semiconductors_upper_and_lower_faces_from_the_field_in_its_middle_eV": [0.62, 0.5], "k_mesh": [4, 4, 1], "largest_force_eV_per_angstrom": 0.049, "relaxation_settled": true, "thickest_mixed_layer_angstrom": 3.5, "contact_atoms": 64, "contact_atoms_over_3.6_angstrom_from_the_semiconductors": 26, "structure_from_the_learned_potential": {"lattice_angstrom": [[3.921, 7.841, 0.0], [-7.841, 7.841, 0.0], [0.691, -5.749, 39.692]], "species": ["Sc", "Sc", "Pt", "Pt", "Sc", "Sc", "Pt", "Sc", "Pt", "Ge", "Sc", "Ge", "Sc", "Sc", "Pt", "Sc", "Pt", "Ge", "Ge", "Ge", "Ge", "Sc", "Sc", "Sc", "Si", "Si", "Si", "Si", "Si", "Ge", "Ge", "Ge", "Ge", "Ge", "Ge", "Si", "Si", "Si", "Si", "Si", "Si", "Ge", "Ge", "Ge", "Ge", "Ge", "Ge", "Si", "Si", "Si", "Si", "Si", "Si", "Ge", "Ge", "Ge", "Ge", "Ge", "Ge", "Si", "Si", "Si", "Si", "Si", "Si", "Ge", "Ge", "Ge", "Ge", "Ge", "Ge", "Si", "Si", "Si", "Si", "Si", "Si", "Ge", "Ge", "Ge", "Ge", "Ge", "Ge", "Si", "Si", "Si", "Si", "Si", "Si", "Ge", "Ge", "Ge", "Ge", "Ge", "Ge", "Si", "Si", "Si", "Si", "Si", "Si", "Ge", "Ge", "Ge", "Ge", "Ge", "Ge", "Si", "Si", "Si", "Si", "Si", "Si", "Ge", "Ge", "Ge", "Ge", "Ge", "Ge", "Si", "Si", "Sc", "Si", "Si", "Sc", "Sc", "Si", "Sc", "Si", "Sc", "Ge", "Ge", "Ge", "Sc", "Ge", "Ge", "Pt", "Ge", "Pt", "Sc", "Sc", "Sc", "Sc", "Sc", "Pt", "Sc", "Pt", "Pt", "Pt", "Sc", "Sc", "Sc", "Sc", "Sc", "Sc", "Pt", "Pt", "Sc", "Sc", "Sc", "Sc", "Pt", "Pt", "Sc", "Sc", "Sc", "Sc", "Sc", "Sc", "Pt", "Pt", "Pt", "Pt", "Sc", "Sc", "Sc", "Sc"], "cartesian_positions_angstrom": [[-3.376, 14.574, -17.374], [-5.289, 10.746, -17.259], [-2.758, 12.045, -17.053], [-4.968, 8.162, -16.883], [-1.36, 4.635, -16.39], [0.278, 8.488, -16.143], [2.653, 7.525, -15.619], [-2.842, 7.155, -15.42], [0.944, 3.651, -15.418], [-5.468, 6.11, -15.27], [-0.376, 11.448, -15.066], [-1.421, 2.285, -15.126], [-4.186, 12.596, -14.801], [-6.725, 8.636, -14.727], [-1.21, 8.761, -13.97], [0.501, 6.007, -13.778], [-1.931, 4.27, -13.511], [-2.205, 10.946, -13.154], [3.076, 6.862, -13.216], [-5.964, 10.981, -13.106], [-2.363, 6.62, -12.799], [-4.147, 8.675, -12.676], [-1.991, 13.644, -12.565], [1.834, 9.311, -12.638], [0.054, 11.658, -12.04], [-0.379, 7.824, -11.85], [-0.139, 3.877, -11.904], [-7.129, 8.138, -11.875], [-4.024, 11.655, -11.738], [-3.884, 5.938, -10.614], [0.066, 5.845, -10.479], [-0.092, 9.789, -10.422], [-3.827, 13.803, -10.424], [-0.028, 2.029, -10.348], [-3.978, 9.702, -10.271], [-1.959, 5.855, -9.135], [2.008, 5.908, -9.074], [-5.783, 5.869, -9.04], [1.893, 9.754, -9.029], [-2.002, 9.829, -8.972], [-5.912, 9.856, -8.932], [-1.975, 3.925, -7.68], [-1.954, 7.805, -7.672], [-5.889, 7.838, -7.634], [1.957, 7.822, -7.624], [1.96, 3.982, -7.606], [-1.931, 11.781, -7.599], [0.0, -0.008, -6.24], [-0.022, 3.936, -6.252], [-0.013, 7.827, -6.249], [-3.896, 3.924, -6.234], [-3.913, 7.838, -6.258], [-3.913, 11.775, -6.235], [0.0, 1.96, -4.852], [0.0, 5.881, -4.852], [0.0, 9.802, -4.852], [-3.921, 5.881, -4.852], [-3.921, 9.802, -4.852], [-3.921, 13.722, -4.852], [-1.96, 13.722, -3.465], [-5.881, 9.802, -3.465], [1.96, 5.881, -3.465], [1.96, 9.802, -3.465], [-1.96, 5.881, -3.465], [-1.96, 9.802, -3.465], [-5.881, 7.841, -2.079], [1.96, 3.921, -2.079], [1.96, 7.841, -2.079], [-1.96, 3.921, -2.079], [-1.96, 7.841, -2.079], [-1.96, 11.762, -2.079], [-3.921, 3.921, -0.693], [-3.921, 7.841, -0.693], [-3.921, 11.762, -0.693], [0.0, 0.0, -0.693], [0.0, 3.921, -0.693], [0.0, 7.841, -0.693], [-3.921, 5.881, 0.693], [-3.921, 9.802, 0.693], [-3.921, 13.722, 0.693], [0.0, 1.96, 0.693], [0.0, 5.881, 0.693], [0.0, 9.802, 0.693], [1.96, 9.802, 2.079], [-1.96, 5.881, 2.079], [-1.96, 9.802, 2.079], [-5.881, 5.881, 2.079], [-5.881, 9.802, 2.079], [1.96, 5.881, 2.079], [-1.96, 3.921, 3.465], [-1.96, 7.841, 3.465], [-1.96, 11.762, 3.465], [-5.881, 7.841, 3.465], [1.96, 3.921, 3.465], [1.96, 7.841, 3.465], [0.0, 0.0, 4.852], [0.0, 3.921, 4.852], [0.0, 7.841, 4.852], [-3.921, 3.921, 4.852], [-3.921, 7.841, 4.852], [-3.921, 11.762, 4.852], [-0.014, 1.962, 6.246], [0.017, 5.87, 6.266], [-0.038, 9.806, 6.229], [-3.901, 5.88, 6.258], [-3.886, 9.792, 6.2], [-3.924, 13.726, 6.254], [-5.832, 9.744, 7.56], [-2.017, 2.002, 7.623], [-1.978, 9.86, 7.649], [-1.964, 13.607, 7.633], [-1.922, 5.826, 7.696], [1.963, 5.811, 7.732], [-1.985, 7.869, 9.01], [-5.845, 7.761, 8.977], [-5.647, 11.586, 9.078], [1.868, 7.884, 9.05], [-2.027, 11.728, 9.099], [-2.202, 3.879, 9.16], [0.02, 2.973, 9.992], [0.014, 0.647, 10.197], [0.025, 5.508, 10.484], [-3.911, 7.958, 10.427], [-0.105, 8.179, 10.479], [-4.187, 5.007, 10.82], [-3.931, 13.006, 10.748], [-0.284, 10.214, 11.726], [-5.316, 10.051, 11.657], [-2.545, 10.873, 12.221], [-1.384, 3.243, 12.406], [1.825, 4.816, 12.524], [0.025, 0.756, 12.57], [-2.188, 13.35, 12.723], [1.21, 7.539, 12.766], [-3.773, 7.21, 12.712], [-1.524, 6.0, 13.278], [-4.306, 14.253, 13.904], [0.468, 9.954, 14.012], [1.178, 2.613, 14.11], [-4.078, 11.601, 14.353], [-5.815, 7.88, 14.417], [-2.304, 8.994, 14.41], [-4.464, 4.716, 14.736], [0.834, 5.121, 15.09], [-1.814, 3.876, 15.032], [-1.021, 1.082, 15.104], [-0.096, 7.732, 15.197], [-2.349, 11.152, 16.501], [-4.43, 7.193, 16.601], [-5.717, 10.034, 16.669], [-3.695, 13.953, 16.546], [-1.893, 6.124, 16.536], [0.18, 10.078, 16.782], [-0.71, 3.346, 17.406], [1.172, 7.25, 17.466], [1.655, 4.687, 17.768], [-0.338, 0.725, 17.737], [-4.714, 4.977, 17.992], [-2.708, 8.869, 17.847], [-3.814, 11.69, 18.711], [-5.848, 7.768, 18.863], [-2.436, 4.078, 19.314], [-0.529, 8.032, 19.363], [-0.041, 5.432, 19.765], [1.945, 9.374, 19.702], [1.184, 2.696, 20.215], [3.093, 6.548, 20.107], [-2.952, 6.608, 20.1], [-0.965, 10.598, 20.187], [-2.258, 13.337, 20.242], [-4.163, 9.458, 20.131], [1.486, 4.997, 21.995], [-0.438, 1.079, 21.885], [-1.756, 3.718, 22.01], [0.337, 7.67, 21.924], [-5.708, 7.87, 22.238], [-3.815, 11.675, 21.981]]}, "structure_relaxed_in_r2scan": {"lattice_angstrom": [[3.921, 7.841, 0.0], [-7.841, 7.841, 0.0], [0.683, -5.782, 39.71]], "species": ["Sc", "Sc", "Pt", "Pt", "Sc", "Sc", "Pt", "Sc", "Pt", "Ge", "Sc", "Ge", "Sc", "Sc", "Pt", "Sc", "Pt", "Ge", "Ge", "Ge", "Ge", "Sc", "Sc", "Sc", "Si", "Si", "Si", "Si", "Si", "Ge", "Ge", "Ge", "Ge", "Ge", "Ge", "Si", "Si", "Si", "Si", "Si", "Si", "Ge", "Ge", "Ge", "Ge", "Ge", "Ge", "Si", "Si", "Si", "Si", "Si", "Si", "Ge", "Ge", "Ge", "Ge", "Ge", "Ge", "Si", "Si", "Si", "Si", "Si", "Si", "Ge", "Ge", "Ge", "Ge", "Ge", "Ge", "Si", "Si", "Si", "Si", "Si", "Si", "Ge", "Ge", "Ge", "Ge", "Ge", "Ge", "Si", "Si", "Si", "Si", "Si", "Si", "Ge", "Ge", "Ge", "Ge", "Ge", "Ge", "Si", "Si", "Si", "Si", "Si", "Si", "Ge", "Ge", "Ge", "Ge", "Ge", "Ge", "Si", "Si", "Si", "Si", "Si", "Si", "Ge", "Ge", "Ge", "Ge", "Ge", "Ge", "Si", "Si", "Sc", "Si", "Si", "Sc", "Sc", "Si", "Sc", "Si", "Sc", "Ge", "Ge", "Ge", "Sc", "Ge", "Ge", "Pt", "Ge", "Pt", "Sc", "Sc", "Sc", "Sc", "Sc", "Pt", "Sc", "Pt", "Pt", "Pt", "Sc", "Sc", "Sc", "Sc", "Sc", "Sc", "Pt", "Pt", "Sc", "Sc", "Sc", "Sc", "Pt", "Pt", "Sc", "Sc", "Sc", "Sc", "Sc", "Sc", "Pt", "Pt", "Pt", "Pt", "Sc", "Sc", "Sc", "Sc"], "cartesian_positions_angstrom": [[-3.286, 14.565, -17.34], [-5.199, 10.754, -17.254], [-2.633, 12.028, -16.993], [-4.917, 8.196, -16.829], [-1.313, 4.642, -16.36], [0.376, 8.524, -16.152], [2.729, 7.532, -15.665], [-2.734, 7.22, -15.396], [1.016, 3.702, -15.479], [-5.381, 6.161, -15.188], [-0.319, 11.477, -15.067], [-1.358, 2.327, -15.042], [-4.163, 12.606, -14.774], [-6.729, 8.658, -14.696], [-1.0, 8.73, -13.954], [0.399, 6.068, -13.761], [-1.943, 4.316, -13.446], [-2.191, 10.881, -13.208], [2.988, 6.874, -13.227], [-5.989, 11.017, -13.132], [-2.454, 6.66, -12.766], [-4.167, 8.734, -12.681], [-2.006, 13.595, -12.535], [1.711, 9.336, -12.641], [0.018, 11.634, -12.031], [-0.475, 7.769, -11.717], [-0.13, 3.86, -11.901], [-7.186, 8.048, -11.839], [-4.013, 11.697, -11.809], [-3.896, 5.865, -10.56], [0.06, 5.796, -10.441], [-0.121, 9.78, -10.387], [-3.842, 13.787, -10.391], [-0.03, 2.006, -10.356], [-3.994, 9.773, -10.282], [-1.959, 5.828, -9.104], [1.995, 5.899, -9.047], [-5.802, 5.873, -9.009], [1.89, 9.741, -9.02], [-2.032, 9.837, -8.961], [-5.918, 9.859, -8.934], [-1.981, 3.905, -7.66], [-1.972, 7.805, -7.675], [-5.888, 7.847, -7.628], [1.95, 7.819, -7.614], [1.955, 3.97, -7.594], [-1.937, 11.78, -7.584], [-0.003, -0.008, -6.237], [-0.022, 3.934, -6.244], [-0.022, 7.828, -6.248], [-3.904, 3.918, -6.223], [-3.917, 7.838, -6.25], [-3.918, 11.771, -6.228], [0.0, 1.96, -4.852], [0.0, 5.881, -4.852], [0.0, 9.802, -4.852], [-3.921, 5.881, -4.852], [-3.921, 9.802, -4.852], [-3.921, 13.722, -4.852], [-1.96, 13.722, -3.465], [-5.881, 9.802, -3.465], [1.96, 5.881, -3.465], [1.96, 9.802, -3.465], [-1.96, 5.881, -3.465], [-1.96, 9.802, -3.465], [-5.881, 7.841, -2.079], [1.96, 3.921, -2.079], [1.96, 7.841, -2.079], [-1.96, 3.921, -2.079], [-1.96, 7.841, -2.079], [-1.96, 11.762, -2.079], [-3.921, 3.921, -0.693], [-3.921, 7.841, -0.693], [-3.921, 11.762, -0.693], [0.0, 0.0, -0.693], [0.0, 3.921, -0.693], [0.0, 7.841, -0.693], [-3.921, 5.881, 0.693], [-3.921, 9.802, 0.693], [-3.921, 13.722, 0.693], [0.0, 1.96, 0.693], [0.0, 5.881, 0.693], [0.0, 9.802, 0.693], [1.96, 9.802, 2.079], [-1.96, 5.881, 2.079], [-1.96, 9.802, 2.079], [-5.881, 5.881, 2.079], [-5.881, 9.802, 2.079], [1.96, 5.881, 2.079], [-1.96, 3.921, 3.465], [-1.96, 7.841, 3.465], [-1.96, 11.762, 3.465], [-5.881, 7.841, 3.465], [1.96, 3.921, 3.465], [1.96, 7.841, 3.465], [0.0, 0.0, 4.852], [0.0, 3.921, 4.852], [0.0, 7.841, 4.852], [-3.921, 3.921, 4.852], [-3.921, 7.841, 4.852], [-3.921, 11.762, 4.852], [-0.014, 1.964, 6.245], [0.012, 5.875, 6.249], [-0.054, 9.806, 6.226], [-3.9, 5.889, 6.249], [-3.887, 9.79, 6.202], [-3.92, 13.727, 6.246], [-5.834, 9.741, 7.547], [-2.025, 2.019, 7.586], [-1.989, 9.861, 7.655], [-1.955, 13.618, 7.607], [-1.917, 5.852, 7.667], [1.962, 5.823, 7.687], [-1.994, 7.87, 9.04], [-5.837, 7.763, 8.98], [-5.681, 11.596, 9.046], [1.862, 7.9, 8.996], [-2.013, 11.758, 9.084], [-2.202, 3.898, 9.122], [-0.001, 2.997, 9.987], [-0.003, 0.659, 10.165], [-0.131, 5.524, 10.56], [-3.925, 8.035, 10.462], [-0.069, 8.205, 10.463], [-4.202, 4.973, 10.823], [-3.978, 13.019, 10.693], [-0.299, 10.216, 11.74], [-5.346, 10.168, 11.59], [-2.535, 10.938, 12.264], [-1.453, 3.21, 12.388], [1.821, 4.87, 12.494], [-0.058, 0.772, 12.523], [-2.266, 13.411, 12.668], [1.128, 7.544, 12.823], [-3.787, 7.094, 12.717], [-1.577, 5.928, 13.231], [-4.335, 14.302, 13.93], [0.455, 9.928, 14.025], [1.224, 2.606, 14.05], [-4.093, 11.647, 14.359], [-5.827, 7.883, 14.387], [-2.362, 9.02, 14.426], [-4.551, 4.666, 14.699], [0.781, 5.077, 15.092], [-1.88, 3.896, 15.076], [-0.984, 1.139, 15.098], [-0.147, 7.716, 15.26], [-2.381, 11.146, 16.506], [-4.486, 7.23, 16.606], [-5.745, 10.03, 16.681], [-3.715, 13.966, 16.579], [-1.958, 6.144, 16.543], [0.136, 10.069, 16.802], [-0.726, 3.362, 17.456], [1.189, 7.217, 17.483], [1.699, 4.654, 17.771], [-0.285, 0.731, 17.719], [-4.723, 4.967, 17.996], [-2.737, 8.872, 17.889], [-3.776, 11.674, 18.775], [-5.81, 7.738, 18.889], [-2.461, 4.058, 19.342], [-0.502, 8.009, 19.373], [0.022, 5.396, 19.81], [1.983, 9.337, 19.686], [1.25, 2.615, 20.245], [3.143, 6.526, 20.141], [-2.866, 6.583, 20.146], [-0.924, 10.572, 20.234], [-2.203, 13.298, 20.305], [-4.094, 9.401, 20.219], [1.488, 5.037, 22.048], [-0.412, 1.069, 21.916], [-1.733, 3.67, 22.001], [0.385, 7.709, 21.958], [-5.678, 7.833, 22.216], [-3.764, 11.687, 22.046]]}}, {"contact_face": "(110)", "contact_strains_percent": [-1.9, -4.6], "area_angstrom2": 61.5, "formula": "Ge33Pt14Sc32Si32", "electron_barrier_eV": 0.13, "hole_barrier_eV": 0.91, "interface_energy_J_per_m2": 0.11, "k_mesh": [4, 4, 1], "largest_force_eV_per_angstrom": 0.087, "relaxation_settled": true, "thickest_mixed_layer_angstrom": 2.4, "contact_atoms": 46, "contact_atoms_over_3.6_angstrom_from_the_semiconductors": 26, "structure_from_the_learned_potential": {"lattice_angstrom": [[7.841, 0.0, 0.0], [0.0, 7.841, 0.0], [-0.613, 0.271, 36.805]], "species": ["Pt", "Pt", "Sc", "Sc", "Sc", "Sc", "Ge", "Pt", "Pt", "Sc", "Sc", "Sc", "Ge", "Ge", "Sc", "Ge", "Ge", "Si", "Si", "Si", "Si", "Ge", "Ge", "Ge", "Ge", "Si", "Si", "Si", "Si", "Ge", "Ge", "Ge", "Ge", "Si", "Si", "Si", "Si", "Ge", "Ge", "Ge", "Ge", "Si", "Si", "Si", "Si", "Ge", "Ge", "Ge", "Ge", "Si", "Si", "Si", "Si", "Ge", "Ge", "Ge", "Ge", "Si", "Si", "Si", "Si", "Ge", "Ge", "Ge", "Ge", "Si", "Si", "Si", "Si", "Ge", "Ge", "Ge", "Ge", "Si", "Si", "Si", "Sc", "Si", "Sc", "Sc", "Sc", "Pt", "Pt", "Sc", "Sc", "Sc", "Sc", "Pt", "Pt", "Sc", "Sc", "Sc", "Sc", "Pt", "Pt", "Sc", "Sc", "Sc", "Sc", "Pt", "Pt", "Sc", "Sc", "Sc", "Sc", "Pt", "Pt", "Sc", "Sc", "Sc", "Sc"], "cartesian_positions_angstrom": [[1.478, 5.618, -15.043], [5.398, 4.095, -14.703], [5.952, 1.501, -14.213], [6.75, 6.173, -13.763], [2.978, 2.306, -13.62], [3.484, 5.392, -13.249], [0.882, 4.224, -13.056], [0.265, 1.793, -12.778], [4.188, 0.025, -12.783], [6.049, 3.723, -11.638], [1.735, -0.026, -11.392], [6.185, 0.07, -11.031], [3.968, 1.865, -10.835], [7.782, 5.732, -10.743], [2.054, 3.834, -10.72], [4.009, 5.916, -10.621], [0.082, 1.978, -10.228], [1.964, 5.942, -9.109], [5.916, 5.882, -9.102], [5.787, 2.007, -9.059], [2.162, 1.845, -8.962], [5.859, 7.844, -7.665], [1.988, 3.925, -7.651], [5.85, 3.959, -7.644], [1.966, 7.777, -7.558], [3.916, 3.938, -6.24], [3.944, -0.015, -6.226], [0.0, 3.917, -6.278], [-0.039, 0.007, -6.245], [3.921, 5.881, -4.852], [3.921, 1.96, -4.852], [0.0, 5.881, -4.852], [0.0, 1.96, -4.852], [5.881, 1.96, -3.465], [5.881, 5.881, -3.465], [1.96, 1.96, -3.465], [1.96, 5.881, -3.465], [5.881, 3.921, -2.079], [5.881, 0.0, -2.079], [1.96, 3.921, -2.079], [1.96, 0.0, -2.079], [0.0, 0.0, -0.693], [0.0, 3.921, -0.693], [3.921, 0.0, -0.693], [3.921, 3.921, -0.693], [0.0, 1.96, 0.693], [0.0, 5.881, 0.693], [3.921, 1.96, 0.693], [3.921, 5.881, 0.693], [1.96, 5.881, 2.079], [1.96, 1.96, 2.079], [5.881, 5.881, 2.079], [5.881, 1.96, 2.079], [1.96, 0.0, 3.465], [1.96, 3.921, 3.465], [5.881, 0.0, 3.465], [5.881, 3.921, 3.465], [3.921, 3.921, 4.852], [3.921, 0.0, 4.852], [7.841, 3.921, 4.852], [7.841, 0.0, 4.852], [3.892, 5.889, 6.239], [3.931, 1.949, 6.266], [7.849, 5.87, 6.201], [7.856, 1.971, 6.263], [5.893, 5.868, 7.557], [1.921, 5.895, 7.629], [5.897, 1.941, 7.672], [1.97, 1.985, 7.667], [5.907, 3.986, 8.994], [6.008, 7.74, 9.013], [1.817, 0.0, 9.019], [1.969, 3.968, 9.054], [3.86, 7.753, 10.302], [7.812, 3.922, 10.538], [4.035, 4.06, 10.642], [5.592, 1.912, 10.816], [0.085, 0.021, 10.831], [2.185, 5.851, 11.372], [2.199, 2.057, 11.3], [5.815, 6.11, 11.48], [7.549, 1.873, 12.5], [3.493, 0.196, 12.698], [7.842, 4.393, 13.118], [4.599, 3.752, 13.396], [0.786, 7.557, 13.562], [5.676, 0.624, 14.03], [6.007, 5.821, 14.384], [2.167, 4.406, 14.522], [2.65, 1.798, 14.774], [3.444, 6.565, 15.139], [7.425, 2.583, 15.52], [0.342, 5.726, 16.035], [0.836, 0.47, 16.383], [4.818, 1.9, 16.358], [5.255, 4.49, 16.679], [6.044, 7.602, 17.239], [2.244, 3.652, 17.318], [3.018, 0.537, 17.875], [3.463, 5.799, 18.23], [7.427, 4.366, 18.277], [0.107, 1.789, 18.688], [0.834, 6.55, 19.15], [4.886, 2.576, 19.297], [5.614, 5.733, 19.801], [6.123, 0.476, 20.256], [2.26, 1.87, 20.219], [2.713, 4.446, 20.487], [3.466, 7.579, 21.146], [7.435, 3.617, 21.169], [0.448, 0.603, 21.844]]}, "structure_relaxed_in_r2scan": {"lattice_angstrom": [[7.841, 0.0, 0.0], [0.0, 7.841, 0.0], [-0.596, 0.236, 36.869]], "species": ["Pt", "Pt", "Sc", "Sc", "Sc", "Sc", "Ge", "Pt", "Pt", "Sc", "Sc", "Sc", "Ge", "Ge", "Sc", "Ge", "Ge", "Si", "Si", "Si", "Si", "Ge", "Ge", "Ge", "Ge", "Si", "Si", "Si", "Si", "Ge", "Ge", "Ge", "Ge", "Si", "Si", "Si", "Si", "Ge", "Ge", "Ge", "Ge", "Si", "Si", "Si", "Si", "Ge", "Ge", "Ge", "Ge", "Si", "Si", "Si", "Si", "Ge", "Ge", "Ge", "Ge", "Si", "Si", "Si", "Si", "Ge", "Ge", "Ge", "Ge", "Si", "Si", "Si", "Si", "Ge", "Ge", "Ge", "Ge", "Si", "Si", "Si", "Sc", "Si", "Sc", "Sc", "Sc", "Pt", "Pt", "Sc", "Sc", "Sc", "Sc", "Pt", "Pt", "Sc", "Sc", "Sc", "Sc", "Pt", "Pt", "Sc", "Sc", "Sc", "Sc", "Pt", "Pt", "Sc", "Sc", "Sc", "Sc", "Pt", "Pt", "Sc", "Sc", "Sc", "Sc"], "cartesian_positions_angstrom": [[1.533, 5.651, -15.073], [5.401, 4.072, -14.692], [5.967, 1.468, -14.268], [6.748, 6.166, -13.833], [3.003, 2.323, -13.702], [3.51, 5.394, -13.269], [0.964, 4.274, -13.045], [0.277, 1.82, -12.806], [4.162, 0.049, -12.835], [6.065, 3.691, -11.79], [1.692, -0.056, -11.48], [6.139, 0.029, -11.043], [3.959, 1.898, -10.873], [7.735, 5.724, -10.812], [2.048, 3.841, -10.684], [4.007, 5.886, -10.629], [0.058, 1.954, -10.255], [2.023, 5.938, -9.069], [5.888, 5.873, -9.096], [5.781, 1.976, -9.042], [2.129, 1.856, -8.945], [5.85, 7.826, -7.652], [1.999, 3.93, -7.628], [5.861, 3.944, -7.66], [1.963, 7.79, -7.554], [3.936, 3.935, -6.234], [3.938, -0.015, -6.214], [-0.0, 3.918, -6.274], [-0.041, 0.004, -6.244], [3.921, 5.881, -4.852], [3.921, 1.96, -4.852], [0.0, 5.881, -4.852], [0.0, 1.96, -4.852], [5.881, 1.96, -3.465], [5.881, 5.881, -3.465], [1.96, 1.96, -3.465], [1.96, 5.881, -3.465], [5.881, 3.921, -2.079], [5.881, 0.0, -2.079], [1.96, 3.921, -2.079], [1.96, 0.0, -2.079], [0.0, 0.0, -0.693], [0.0, 3.921, -0.693], [3.921, 0.0, -0.693], [3.921, 3.921, -0.693], [0.0, 1.96, 0.693], [0.0, 5.881, 0.693], [3.921, 1.96, 0.693], [3.921, 5.881, 0.693], [1.96, 5.881, 2.079], [1.96, 1.96, 2.079], [5.881, 5.881, 2.079], [5.881, 1.96, 2.079], [1.96, 0.0, 3.465], [1.96, 3.921, 3.465], [5.881, 0.0, 3.465], [5.881, 3.921, 3.465], [3.921, 3.921, 4.852], [3.921, 0.0, 4.852], [7.841, 3.921, 4.852], [7.841, 0.0, 4.852], [3.886, 5.89, 6.243], [3.932, 1.95, 6.261], [7.855, 5.873, 6.205], [7.864, 1.969, 6.254], [5.895, 5.885, 7.549], [1.922, 5.896, 7.636], [5.906, 1.953, 7.642], [1.976, 1.993, 7.648], [5.917, 3.992, 8.979], [6.022, 7.755, 9.024], [1.86, 0.02, 9.024], [1.963, 3.961, 9.065], [3.875, 7.751, 10.351], [7.816, 3.907, 10.556], [4.034, 4.089, 10.667], [5.593, 1.961, 10.776], [0.148, 0.006, 10.831], [2.153, 5.835, 11.421], [2.245, 2.091, 11.37], [5.88, 6.135, 11.492], [7.55, 1.796, 12.454], [3.453, 0.188, 12.74], [7.779, 4.312, 13.134], [4.558, 3.806, 13.384], [0.762, 7.541, 13.599], [5.674, 0.672, 14.064], [5.968, 5.87, 14.358], [2.126, 4.442, 14.465], [2.632, 1.81, 14.796], [3.402, 6.571, 15.213], [7.422, 2.561, 15.634], [0.286, 5.726, 15.999], [0.834, 0.452, 16.408], [4.805, 1.916, 16.359], [5.244, 4.515, 16.686], [6.038, 7.638, 17.28], [2.226, 3.703, 17.324], [3.007, 0.58, 17.907], [3.461, 5.83, 18.233], [7.426, 4.347, 18.246], [0.144, 1.787, 18.746], [0.838, 6.512, 19.136], [4.913, 2.53, 19.317], [5.613, 5.693, 19.818], [6.131, 0.433, 20.286], [2.293, 1.884, 20.296], [2.749, 4.453, 20.494], [3.468, 7.566, 21.155], [7.453, 3.644, 21.232], [0.451, 0.6, 21.844]]}}], "notes_on_the_results": {"notes": ["the chemical potentials given are in the middle of the range that the two crystals allow; the search could add or remove atoms at those, as if from a reservoir, and the interface energy includes what that gained; had the two crystals been their only source, with pure elements left over, the same cells would give about 0.2 J/m², or less if those elements reacted in turn", "at electron barriers under 0.13 eV the Fermi level is inside r²SCAN's own conduction band, whose electrons may hold the barrier up", "in all of its cells the two crystals have mixed, so the interface isn't abrupt: the barrier there is that of the mixed layer found, and not of the contact's own crystal and face, and the interface energy includes the heat of that reaction, as far as this thin cell and short search let it go"]}, "run_times": ["structure search with the learned potential PET-MAD, 4 runs (111 to 193 atoms): 483 to 796 s each on 16 vCPUs (AMD EPYC, Intel Xeon).", "r²SCAN relaxation in our DFT code, 4 runs (111 to 193 atoms): 94 to 494 s each on 16 vCPUs (AMD EPYC).", "r²SCAN single point in our DFT code (193 atoms): 440 s on 60 vCPUs (AMD EPYC).", "r²SCAN single point in our DFT code, 2 runs (111 to 143 atoms): 149 to 163 s each on 16 vCPUs (AMD EPYC).", "r²SCAN single point in our DFT code (177 atoms): 156 s on 60 vCPUs (AMD EPYC)."]}